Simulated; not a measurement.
{"formula": "Sr2FeAlO6", "space_group": "Fm-3m", "property": "orbital make-up of the electronic states", "method": {"name": "r²SCAN+U (U = 2.5 eV on Fe), with Löwdin's projections of the states", "program": "our DFT code", "known_error": "In our tests on eleven compounds of Cr to Ni, VASP's U, which acts on other orbitals than our DFT code's, gave the d states 1 to 9 points more of the valence edge, in one made the lowest empty state another band's, and moved the d states' centre up by up to 0.4 eV and the anion's p down by up to 0.6 in the five where those were compared, while another choice of orbitals often changes a share by 10 to 60% of itself."}, "notes": ["Our DFT code projects the states on free atoms' orbitals, made orthogonal by Löwdin's method, and our own script averages over energy, so counts and shares are approximate.", "A shell's centre is the mean energy of the middle 80% of its filled states, over all its element's atoms, and its marks are the means around their 10% and 90% points. Its count includes its share of the bonds, so a formally empty shell has one too.", "What a shell has below the lowest energy that is counted, as in the 2s bands of N, O and F, is left out, so its count can be short.", "Energies are from the Fermi level, and states are counted down to −12 eV. A shell may have gaps between its marks, so its centre is a mean and needn't be a level. Weight in a distant band can pull a mark far out, and the centre too.", "The U lowers the filled states of the shell that it acts on and raises the empty ones, so these figures depend on its size.", "Densities of states are of both spins, and are converged to about 5%, except beside narrow peaks and in dips. Those at the Fermi level are averaged over about 0.1 eV, so beside a steep edge they take in its tail.", "The rest of the states lies in shells that aren't named, such as most elements' outer s, or in no orbital, as between the atoms. Most metals' empty p shells aren't projected on, so their neighbours' counts and shares take in part of that weight.", "The empty d shell of Sr is projected on for the shares, and not for the counts.", "The d shell of Sr is wide enough to take in part of the neighbours' states, so its weight at the Fermi level can be too high.", "The remaining notes are on the crystal's structure and ground state.", "r²SCAN+U can choose the wrong magnetic order, or give one to a crystal that really has none."], "caution": "The crystal's structure or ground state is in some doubt; see the notes after the results.", "values": {"filled_shells": {"Fe 3d": {"electrons_per_atom": 5.6, "centre_eV": -5.93, "lower_mark_eV": -7.0, "upper_mark_eV": -2.5}, "Al 3p": {"electrons_per_atom": 0.6, "centre_eV": -4.41, "lower_mark_eV": -6.1, "upper_mark_eV": -1.5}, "O 2p": {"electrons_per_atom": 5.1, "centre_eV": -2.53, "lower_mark_eV": -5.6, "upper_mark_eV": -0.7}}, "states_at_the_fermi_level_per_eV_per_atom": 0.065, "mean_states_per_eV_per_atom_in_ranges_from_the_fermi_level": {"−1.5 to 0 eV": 0.72, "−0.3 to 0 eV": 0.27, "0 to 0.3 eV": 0.037, "0 to 1.5 eV": 0.15}, "shares_at_the_fermi_level_percent": {"O 2p": 90, "Fe 3d": 6, "Sr 4d": 1, "the rest": 3}, "states_at_the_fermi_level_per_eV_per_atom_of_its_element": {"Sr 4d": 0.003, "Fe 3d": 0.038, "Al 3p": 0.001, "O 2p": 0.098}}, "structure": {"cell": {"a": 7.562}, "sites": [["Sr", "8c", 0.25, 0.25, 0.25], ["Fe", "4a", 0, 0, 0], ["Al", "4b", 0.5, 0.5, 0.5], ["O", "24e", 0.2474, 0, 0]], "relaxed_in": "r²SCAN+U (U = 2.5 eV on Fe)", "starting_structure": "a calculated one from the Alexandria database"}, "ground_state": {"method": "r²SCAN+U", "program": "our DFT code", "energy_above_hull_meV_per_atom": 59, "magnetic_order": "antiferromagnetic"}, "notes_on_the_results": {"notes": ["Within 1.5 eV of the Fermi level the density of states, per eV and atom and averaged over about 0.1 eV, is highest (1.12) at −1.20 eV. It stays above half of that from −2.83 to −0.58 eV, which reaches beyond those 1.5 eV. Within 1.5 eV of the Fermi level it is lowest (0.034) at +0.15 eV.", "The remaining notes are on the crystal's structure and ground state.", "The electrons with a U may settle in several states, and this is the lowest that a search found in this cell.", "The crystal comes out as a metal with its U, which suits insulators: a U favours moments, and an order of charges or orbitals that would open a gap can be missed."]}, "run_times": {"this_property": ["Our DFT code, r²SCAN+U single point with density of states, 2 runs (20 atoms, 245 k-points, 1,296-point k-mesh for the density of states, spin-polarised): 40 to 48 s each on 16 vCPUs (Intel Xeon).", "Of these, the runs added for the analysis of the shells (methods run: r²SCAN+U) used 11 vCPU-minutes.", "Of these, the runs added for the analysis of the Fermi level (methods run: r²SCAN+U) used 13 vCPU-minutes.", "A calculation may also rest on runs that weren't added for it."]}}